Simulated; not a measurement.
{"formula": "C10H5FN2", "space_group": "P-1", "property": "band gap under pressure", "method": {"name": "r²SCAN+rVV10, from cells of slightly less and more volume with the shape and atoms relaxed, at 0 K", "program": "dft", "known_error": "In our tests of r²SCAN on nine mostly stiff crystals without moments, the gap's dE/d ln V was on average 1.0 eV from the measured one and its dE/dP 7 meV per GPa, though a soft crystal's error per GPa can be many times that."}, "notes": ["Its molecules, chains or layers are only weakly bound to one another, so the modulus, and any slope per GPa, is rough.", "The remaining notes are on the crystal's structure and ground state.", "In a crystal of molecules, the gap in r²SCAN+rVV10 was typically 35 to 45% narrower than by G₀W₀ in our tests."], "values": {"gap_slope_with_pressure_meV_per_GPa": -171, "gap_slope_with_log_volume_eV": 1.99, "least_direct_gap_slope_with_log_volume_eV": 1.99, "hydrostatic_bulk_modulus_GPa": 11.7}, "structure": {"cell": {"a": 6.818, "b": 7.029, "c": 8.896, "alpha": 104.68, "beta": 99.49, "gamma": 102.98}, "sites": [["C", "2i", 0.0053, 0.3869, 0.1728], ["C", "2i", 0.02, 0.0869, 0.7602], ["C", "2i", 0.0501, 0.7469, 0.9881], ["C", "2i", 0.0896, 0.2183, 0.9146], ["C", "2i", 0.1904, 0.0111, 0.2962], ["C", "2i", 0.1955, 0.4938, 0.2719], ["C", "2i", 0.2055, 0.6209, 0.4266], ["C", "2i", 0.2627, 0.846, 0.0525], ["C", "2i", 0.3345, 0.9792, 0.2063], ["C", "2i", 0.3896, 0.4934, 0.2345], ["H", "2i", 0.1247, 0.5938, 0.7749], ["H", "2i", 0.1247, 0.0589, 0.6833], ["H", "2i", 0.2529, 0.2971, 0.9575], ["H", "2i", 0.3708, 0.8147, 0.979], ["H", "2i", 0.4972, 0.0575, 0.2579], ["N", "2i", 0.2132, 0.727, 0.5517], ["N", "2i", 0.45, 0.5047, 0.7931], ["F", "2i", 0.2579, 0.1413, 0.445]], "relaxed_in": "r²SCAN+rVV10", "starting_structure": "a measured one from the Crystallography Open Database"}, "ground_state": {"method": "r²SCAN+rVV10", "program": "dft", "energy_above_hull_meV_per_atom": 397, "band_gap_eV": 2.42, "magnetic_order": "none"}, "notes_on_the_results": {"notes": ["With 2% less and more volume (steps of 0.02 in ln V), and the shape and atoms relaxed, the pressure changes by +0.25 and −0.21 GPa, which is a bulk modulus of 11.7 GPa. Each 1% of volume changes a by 0.39%, b by 0.52% and c by 0.21%, and the angles too.", "The r²SCAN+rVV10 gap changes by −40 meV when squeezed and by +39 meV when stretched, so dE/d ln V is 1.99 eV and dE/dP is −170.6 meV per GPa.", "The least direct gap changes by −40 meV when squeezed and by +39 meV when stretched, so its dE/d ln V is 1.99 eV and its dE/dP is −171.0 meV per GPa.", "The remaining notes are on the crystal's structure and ground state.", "Its volume ends 8% smaller than in the measured structure from which it began. The calculation leaves out thermal and zero-point expansion."]}, "run_times": {"this_property": ["r²SCAN+rVV10 relaxation in a fixed cell, 11 runs (36 atoms, 120 k-points): from 17 s (1 step) to 2.1 min (9 steps) on 16 vCPUs (Intel Xeon), summing to 11 min.", "r²SCAN+rVV10 single point with band energies, 3 runs (36 atoms, 30 k-points, bands at 78 k-points): 9 to 17 s each on 16 vCPUs, summing to 39 s.", "Together these used 3.1 vCPU-hours."]}}